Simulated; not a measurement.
{"formula": "K2MnNb6Cl18", "space_group": "R-3", "property": "orbital make-up of the electronic states", "method": {"name": "r²SCAN+U (U = 1.7 eV on Mn), with Löwdin's projections of the states", "program": "our DFT code", "known_error": "In our tests on eleven compounds of Cr to Ni, VASP's U, which acts on other orbitals than our DFT code's, gave the d states 1 to 9 points more of the valence edge, in one made the lowest empty state another band's, and moved the d states' centre up by up to 0.4 eV and the anion's p down by up to 0.6 in the five where those were compared, while another choice of orbitals often changes a share by 10 to 60% of itself."}, "notes": ["Our DFT code projects the states on free atoms' orbitals, made orthogonal by Löwdin's method, and our own script averages over energy, so counts and shares are approximate.", "A shell's centre is the mean energy of the middle 80% of its filled states, over all its element's atoms, and its marks are the means around their 10% and 90% points. Its count includes its share of the bonds, so a formally empty shell has one too.", "Energies are from the valence-band top, and states are counted down to −12 eV, or −17 for K 3p, Nb 4d and Cl 3p. A shell may have gaps between its marks, so its centre is a mean and needn't be a level. Weight in a distant band can pull a mark far out, and the centre too.", "The U lowers the filled states of the shell that it acts on and raises the empty ones, so these figures depend on its size.", "The shares of the highest filled and the lowest empty state are means over any states that are degenerate with them. Those within 0.3 eV can differ, since a flatter band nearby can outweigh that state.", "The rest of the states lies in shells that aren't named, such as most elements' outer s, or in no orbital, as between the atoms. Most metals' empty p shells aren't projected on, so their neighbours' counts and shares take in part of that weight.", "The remaining notes are on the crystal's structure and ground state.", "In our tests on five chlorides and bromides, the gap in r²SCAN with a U was up to 1.5 eV too narrow.", "r²SCAN+U can choose the wrong magnetic order, or give one to a crystal that really has none."], "caution": "The crystal's structure or ground state is in some doubt; see the notes after the results.", "structure": {"cell": {"a": 9.226, "c": 25.384}, "sites": [["K", "6c", 0, 0, 0.2775], ["Mn", "3a", 0, 0, 0], ["Nb", "18f", 0.0426, 0.2007, 0.5469], ["Cl", "18f", 0.0293, 0.2436, 0.9413], ["Cl", "18f", 0.0496, 0.2355, 0.389], ["Cl", "18f", 0.0504, 0.2445, 0.1675]], "relaxed_in": "r²SCAN+U (U = 1.7 eV on Mn)", "starting_structure": "a calculated one from the Materials Project"}, "values": {"filled_shells": {"K 3p": {"electrons_per_atom": 6.0, "centre_eV": -14.22, "lower_mark_eV": -14.2, "upper_mark_eV": -14.2}, "Mn 3d": {"electrons_per_atom": 5.2, "centre_eV": -4.16, "lower_mark_eV": -5.3, "upper_mark_eV": -2.2}, "Nb 4d": {"electrons_per_atom": 3.8, "centre_eV": -3.06, "lower_mark_eV": -7.0, "upper_mark_eV": -0.8}, "Cl 3p": {"electrons_per_atom": 5.4, "centre_eV": -4.3, "lower_mark_eV": -6.0, "upper_mark_eV": -2.4}}, "shares_within_0.3_eV_of_the_valence_band_top_percent": {"Nb 4d": 63, "Cl 3p": 31, "the rest": 6}, "shares_within_0.3_eV_of_the_conduction_band_bottom_percent": {"Nb 4d": 82, "Cl 3p": 14, "the rest": 4}, "shares_of_the_highest_filled_state_percent": {"Nb 4d": 63, "Cl 3p": 32, "the rest": 5}, "shares_of_the_lowest_empty_state_percent": {"Nb 4d": 82, "Cl 3p": 11, "the rest": 7}, "other_spins_edge_below_the_valence_band_top_eV": 0.0, "other_spins_edge_above_the_conduction_band_bottom_eV": 0.0, "top_and_bottom_have_opposite_spins": true}, "ground_state": {"method": "r²SCAN+U", "program": "our DFT code", "energy_above_hull_meV_per_atom": 0, "magnetic_order": "ferromagnetic", "kind_of_order_is_decided_in_this_method": false}, "notes_on_the_results": {"notes": ["The highest energy at which K 3p holds most of the states is −14.19 eV, and the next band begins 7.50 eV above that.", "The remaining notes are on the crystal's structure and ground state.", "The magnetic order is undecided, since the lowest states are too close to rank with confidence. The spins lie 9.2 Å or more apart and hardly couple, so they would be paramagnetic at all but the lowest temperatures."]}, "run_times": {"this_property": ["Our DFT code, r²SCAN+U single point with density of states (27 atoms, 4×4×4 k-mesh, 8×8×8 k-mesh for the density of states, spin-polarised): 2.6 min on 16 vCPUs (AMD EPYC)."]}}